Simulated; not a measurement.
{"formula": "MoNi12Zn3", "space_group": "P4/mmm", "property": "magnetic ground state among collinear orders", "method": {"name": "r²SCAN", "program": "dft", "known_error": "On metals of V to Ni other than oxides and halides in our tests, it told rightly whether a magnet has a net moment or is an antiferromagnet in 82 of 96, made strong magnets' net moments 14% too large on average, and gave moments to 13 of 22 that have no magnetic order. Its competing phases and elements may have used any of our builds. Put on one zero, their energies agreed within 0.13 meV per atom in nine of ten, but about one magnetic run in fifty ended in another state."}, "notes": ["The moments are spins alone, and a site's is that within a sphere whose radius is about 0.4 of its atom's shortest bond.", "A label such as Ni2 counts that element's sites, in the structure's order.", "Plain r²SCAN's moments in the antiferromagnetic metals that we tested were about right where the measured ones are large, but 1 to 2 μB too high where those are about 2 μB or less. Plain r²SCAN also gives moments, small or large, to many metals that have no magnetic order."], "caution": "Some of these results are doubtful; see the notes after them.", "values": {"magnetic_order": "antiferromagnetic", "kind_of_order_is_decided_in_this_method": false, "net_moment_μB_per_formula_unit": 0.0, "site_moments_μB": {"Ni2": [0.5, -0.5], "Ni3": [0.45, -0.45], "Ni4": [0.14, -0.14], "Ni5": [0.51, -0.51]}, "list_of_orders": [{"order": "the ground state's order (spins opposed in none of the Ni2–Ni5 pairs at 2.50 Å, none of the Ni5–Ni5 pairs at 2.51 Å, none of the Ni2–Ni3 pairs at 3.52 Å and 1/5 of the Ni3–Ni3 pairs at 7.10 Å)", "energy_meV_per_magnetic_atom": -0.9}, {"order": "parallel spins", "energy_meV_per_magnetic_atom": 0}, {"order": "spins opposed in half of the Ni2–Ni5 pairs at 2.50 Å, none of the Ni5–Ni5 pairs at 2.51 Å, half of the Ni2–Ni3 pairs at 3.52 Å and 1/5 of the Ni3–Ni3 pairs at 7.10 Å", "energy_meV_per_magnetic_atom": 15.3}]}, "structure": {"cell": {"a": 3.552, "c": 14.129}, "sites": [["Mo", "1a", 0, 0, 0], ["Ni", "1c", 0.5, 0.5, 0], ["Ni", "1d", 0.5, 0.5, 0.5], ["Ni", "2h", 0.5, 0.5, 0.251], ["Ni", "4i", 0, 0.5, 0.1253], ["Ni", "4i", 0, 0.5, 0.3757], ["Zn", "1b", 0, 0, 0.5], ["Zn", "2g", 0, 0, 0.253]], "relaxed_in": "r²SCAN", "starting_structure": "a calculated one from the Alexandria database"}, "ground_state": {"method": "r²SCAN", "program": "dft", "energy_above_hull_meV_per_atom": 12}, "notes_on_the_results": {"notes": ["By their coarse meshes of k-points, the list's energies can be several meV off.", "The magnetic order is undecided, since the lowest states are too close to rank with confidence. One of them has a net moment of 3.2 μB per formula unit, and the values are for another. Spins are parallel out to 7.04 Å, and opposed in 1/5 of the Ni3–Ni3 pairs at 7.10 Å and in none of the Ni2–Ni2 pairs at 7.10 Å.", "This is the lowest state found from 38 collinear starts. The list's distances and energies, per magnetic atom, are from rougher runs with fewer k-points, on the structure relaxed from parallel spins. With the full k-points, and relaxed only where that promised a gain, this state lies 0.9 meV per magnetic atom below parallel spins. Relaxing this order promised next to no gain, so its structure is the one to which the parallel start relaxed. The list leaves out further states, from +15.6 up. The atoms that count as magnetic here are 7/12 of the Ni."]}}